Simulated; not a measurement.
{"subject": "A step of wet etching: the Si–O bond of Si(OH)₃–OGe(OH)₃, attacked in water by HF with HCl, with 3 further water molecules", "context": "The cluster is a free molecule that stands for one site of SiGe's oxide, with no lattice to hold it. The etchant is met in HF–HCl cleans. Clusters and etchants are crossed systematically, so this needn't be a workable etch, and one step's rate isn't a film's etch rate.", "cluster_smiles": "[OH][Ge]([OH])([OH])[O:2][Si:1](O)(O)O", "etchant_smiles": "[FH:3].Cl", "numbered_atoms": "1 is the centre, 2 leaves it, and 3 or an atom like it attacks. Protons on N, O, S and halogens are free to move, so the names are of the starting forms.", "total_charge": 0, "method": {"search": "A learned potential (OrbMol-v2), with a correction for the solvent that we fitted to DFT, searched at random for the complexes, intermediates and saddles, with protons passing directly or by way of the other molecules. It kept only paths on which the named etchant breaks the named bond, though a water may bind the centre too, and which leave the cluster's other bonds whole. So an attack by another of the molecules, on another bond or on a capping group may be faster. Most of that search ran on a quicker network that we taught to copy the potential, which then refined the lowest. All structures are closed shells, so no path by way of radicals, or of the solid's own electrons and holes, was searched.", "structures_and_vibrations": "B3LYP-D4 in PySCF, in a C-PCM continuum of water with SMD's radii (but at least 2 Å for metals), then converged the lowest candidates, followed each saddle downhill to both its ends by relaxations in short steps, and gave the vibrations, by differences of its forces. Its basis is def2-SVP on H to F, and def2-TZVP on heavier atoms without the main groups' f functions, with diffuse functions on N, chalcogens and halogens. Every structure, vibration and energy here is from DFT or beyond. ", "energies": "Final energies are single points by PySCF, in the def2-TZVPD basis with density fitting, in SMD's continuum of water at 25 °C, with SMD18's radii for Br and I and at least 2 Å for each metal. Elements past Kr have def2's scalar-relativistic core potentials, and there is no other relativity, no spin–orbit coupling and no counterpoise correction. The second continuum is C-PCM, with 1.2 times the van der Waals radii (1.32 Å for H, and at least 2.4 Å for metals) and no surface tensions. The values in a vacuum are on the same structures. There most ions with two or more negative charges don't bind their last electrons, which only the basis holds in. CCSD(T) is a composite estimate of its basis limit in a vacuum, with ωB97M-V's solvation energy added: Hartree–Fock in quadruple zeta, MP2's correlation extrapolated from triple and quadruple zeta (both by PySCF), and Psi4's DLPNO-CCSD(T) less its local MP2 in triple zeta, with its normal cut-offs, but for a tight one on pairs and looser ones on triples. The bases are jun-cc-pV(n+d)Z for H, B to F and Al to Cl, cc-pwCVnZ for the d block, and aug-cc-pwCVnZ less its highest diffuse shell for the heavier p block, with core potentials from Cu on. The d block's outer cores and the heavier p block's d shells are correlated, and other cores are frozen. On 14 small reactions of ours, the local approximation was 0.014 eV (0.6% of their mean size) from canonical CCSD(T) on average, and at most 0.04 eV (3%), and bound every complex a little too weakly.", "charges_and_bond_orders": "Charges, Wiberg's bond orders (both in intrinsic atomic orbitals) and frontier levels are ωB97M-V's in SMD. Atoms are numbered by their lines in that point's own structure, and angles are in degrees.", "free_energies": "A free energy adds to each method's energy the zero-point and thermal terms of a rigid rotor and harmonic oscillator, with Grimme's free-rotor entropy for soft modes, at 1 mol/L. Each state is the lowest arrangement that was found for it, with no symmetry number or entropy of conformers, so values are for one bond. Changes of conformer and of hydrogen bonds, the moves of protons away from an intermediate's centre or within the reactants' and products' complexes, and a metal's uptake of water are all taken to be fast.", "barriers_and_rates": "The barrier is the largest rise in free energy along the path, from the separate reactants, their complex, or any intermediate that is reached before that rise's top. B3LYP-D4, with estimated thermal terms, judges which minima off the path are so reached. But where such a minimum seemed deep enough to raise the barrier, and its way in lay within about 30 kJ/mol of that top, ωB97M-V at 25 °C settles it for all methods. Every method's barrier is along the path that is lowest by ωB97M-V, which needn't be its own lowest. Rates are Eyring's, with no tunnelling or recrossing. The continuum is that of pure water at 25 °C at every temperature, which is a rough stand-in for a hot or concentrated bath, and its own entropy is counted in the energy. Bringing molecules together costs a gas's entropy here, so a barrier from the separate reactants probably grows too fast with temperature, by roughly 15 kJ/mol in 100 K, and these rates give no reliable activation energy."}, "known_errors": "These calculations missed their check against measurements, in every method. On 31 measured rates of molecules in water, ωB97M-V's barriers are 13 kJ/mol (17%) off on average, which is over a hundredfold in rate. It orders 49 of 53 clearly different pairs of molecules' rates rightly, but its differences are about as far off as the measured ones are large. Against 19 etch rates of Si, Ge and their compounds, each taken as one site's barrier, it's 27 kJ/mol (30%) off, and orders only 16 of 21 clear pairs rightly, so it doesn't predict selectivities. Its 22 activation energies are 30 kJ/mol (51%) too low on average. No molecule tested an oxidation, fluoride's attack on Si, or any bond of Si or Ge but Si–O, and nothing tested HfO₂, ZrO₂, a low-k film or any III–V compound but AlN. For Si–O bonds, ωB97M-V's barriers are 13 kJ/mol (19%) too high on average for four methylsiloxanes with H₃O⁺ and OH⁻, but 30 (30%) too low against six etch rates of silica. In our own tests, three new searches in place of the one, with an earlier and less thorough way of following them up, moved 102 barriers by 4 kJ/mol (6%) on average, 13 of them by over 10, and by at most 26. Converging and vibrating the structures again in a triple-zeta basis on every atom moved 21 smaller cases' barriers by 1.2 kJ/mol (1.4%) on average, and by at most 4. The forces leave out the grid's response. Adding it, on a finer grid, moved 34 structures' free energies by 0.3 kJ/mol on average (0.4% of a typical barrier), and by at most 3.", "separate_reactants": {"about": "The zero of every level is the cluster alone at 1 mol/L, and the etchant together with its waters at 1 mol/L, each in the continuum. That leaves out the coming together of Cl⁻, H₃O⁺ and HF from a dilute bath, whose free energy is +45 kJ/mol by ωB97M-V at 1 mol/L, from three waters round each.", "cluster": {"centre": "Si2", "centre's_charge": 1.96, "centre's_neighbours": [{"atoms": "Si2–O5", "group": "O(Ge), which leaves", "length_ang": 1.628, "bond_order": 0.73, "charge": -0.99, "hydrogen_bonds_accepted": 0}, {"atoms": "Si2–O1", "group": "OH", "length_ang": 1.63, "bond_order": 0.76, "charge": -0.91, "hydrogen_bonds_accepted": 0, "angle_from_the_leaving_atom": 112}, {"atoms": "Si2–O3", "group": "OH", "length_ang": 1.63, "bond_order": 0.76, "charge": -0.91, "hydrogen_bonds_accepted": 0, "angle_from_the_leaving_atom": 112}, {"atoms": "Si2–O4", "group": "OH", "length_ang": 1.644, "bond_order": 0.72, "charge": -0.9, "hydrogen_bonds_accepted": 1, "angle_from_the_leaving_atom": 104}], "highest_filled_eV": -11.468, "lowest_empty_eV": 0.37}, "etchant_with_its_waters": {"molecules": "Cl⁻ + HF + H₃O⁺ + 2 H₂O", "highest_filled_eV": -9.801, "imaginary_modes_counted_as_real_per_cm": ["38i"]}}, "mechanism": "associative: the centre takes a new group, and the bond breaks afterwards", "lowest_path_found": [{"point": "the reactants' complex", "molecules": "GeSiH₆O₇ + HF + Cl⁻ + H₃O⁺ + 2 H₂O", "free_energy_at_25_C_kJ_per_mol": {"ωB97M-V": 7.9, "PBE0-D3(BJ)": 0.2, "r²SCAN-D4": 0.4, "LC-ωPBE-D3(BJ)": 9.9, "ωB97M-V in C-PCM": 11.8}, "energy_without_thermal_terms_by_ωB97M-V_kJ_per_mol": -70.6, "centre": "Si6", "centre's_charge": 1.95, "centre's_neighbours": [{"atoms": "Si6–O5", "group": "O(Ge), which leaves", "length_ang": 1.63, "bond_order": 0.72, "charge": -0.98, "hydrogen_bonds_accepted": 0}, {"atoms": "Si6–O7", "group": "OH", "length_ang": 1.622, "bond_order": 0.78, "charge": -0.92, "hydrogen_bonds_accepted": 0, "angle_from_the_leaving_atom": 113}, {"atoms": "Si6–O8", "group": "OH", "length_ang": 1.629, "bond_order": 0.77, "charge": -0.91, "hydrogen_bonds_accepted": 0, "angle_from_the_leaving_atom": 109}, {"atoms": "Si6–O9", "group": "OH", "length_ang": 1.649, "bond_order": 0.7, "charge": -0.89, "hydrogen_bonds_accepted": 1, "angle_from_the_leaving_atom": 109}]}, {"point": "saddle 1", "what": "Between the two ends of its descents, Si6–F10 forms.", "unstable_mode_per_cm": "190i", "that_mode_mostly_changes": ["Si6–F10"], "free_energy_at_25_C_kJ_per_mol": {"ωB97M-V": 52.2, "PBE0-D3(BJ)": 55.2, "r²SCAN-D4": 48.5, "LC-ωPBE-D3(BJ)": 59.6, "ωB97M-V in C-PCM": 60.5}, "energy_without_thermal_terms_by_ωB97M-V_kJ_per_mol": -34.9, "centre": "Si6", "centre's_charge": 1.92, "centre's_neighbours": [{"atoms": "Si6–O5", "group": "O(Ge), which leaves", "length_ang": 1.646, "bond_order": 0.7, "charge": -0.97, "hydrogen_bonds_accepted": 0}, {"atoms": "Si6–O7", "group": "OH", "length_ang": 1.638, "bond_order": 0.77, "charge": -0.9, "hydrogen_bonds_accepted": 0, "angle_from_the_leaving_atom": 118}, {"atoms": "Si6–O8", "group": "OH", "length_ang": 1.677, "bond_order": 0.66, "charge": -0.92, "hydrogen_bonds_accepted": 1, "angle_from_the_leaving_atom": 98}, {"atoms": "Si6–O9", "group": "OH", "length_ang": 1.677, "bond_order": 0.67, "charge": -0.86, "hydrogen_bonds_accepted": 1, "angle_from_the_leaving_atom": 115}, {"atoms": "Si6–F10", "group": "F", "length_ang": 2.208, "bond_order": 0.21, "charge": -0.63, "hydrogen_bonds_accepted": 1, "angle_from_the_leaving_atom": 82}]}, {"point": "intermediate 1", "what": "an adduct", "molecules": "GeSiH₆O₇F⁻ + Cl⁻ + 2 H₃O⁺ + H₂O", "free_energy_at_25_C_kJ_per_mol": {"ωB97M-V": 23.2, "PBE0-D3(BJ)": 25.0, "r²SCAN-D4": 19.0, "LC-ωPBE-D3(BJ)": 27.6, "ωB97M-V in C-PCM": 20.3}, "energy_without_thermal_terms_by_ωB97M-V_kJ_per_mol": -65.5, "centre": "Si6", "centre's_charge": 1.92, "centre's_neighbours": [{"atoms": "Si6–O5", "group": "O(Ge), which leaves", "length_ang": 1.726, "bond_order": 0.56, "charge": -0.99, "hydrogen_bonds_accepted": 0}, {"atoms": "Si6–O7", "group": "OH", "length_ang": 1.702, "bond_order": 0.63, "charge": -0.84, "hydrogen_bonds_accepted": 1, "angle_from_the_leaving_atom": 91}, {"atoms": "Si6–O8", "group": "OH", "length_ang": 1.696, "bond_order": 0.64, "charge": -0.85, "hydrogen_bonds_accepted": 1, "angle_from_the_leaving_atom": 88}, {"atoms": "Si6–O9", "group": "OH", "length_ang": 1.683, "bond_order": 0.69, "charge": -0.89, "hydrogen_bonds_accepted": 1, "angle_from_the_leaving_atom": 92}, {"atoms": "Si6–F10", "group": "F", "length_ang": 1.731, "bond_order": 0.49, "charge": -0.66, "hydrogen_bonds_accepted": 0, "angle_from_the_leaving_atom": 177}]}, {"point": "saddle 2", "what": "Between the two ends of its descents, H27 moves from O14 to O5.", "unstable_mode_per_cm": "400i", "that_mode_mostly_changes": ["O14–H27", "O5–H27"], "free_energy_at_25_C_kJ_per_mol": {"ωB97M-V": 25.9, "PBE0-D3(BJ)": 26.4, "r²SCAN-D4": 21.2, "LC-ωPBE-D3(BJ)": 29.8, "ωB97M-V in C-PCM": 30.4}, "energy_without_thermal_terms_by_ωB97M-V_kJ_per_mol": -52.8, "centre": "Si6", "centre's_charge": 1.93, "centre's_neighbours": [{"atoms": "Si6–O5", "group": "OH(Ge), which leaves", "length_ang": 1.867, "bond_order": 0.42, "charge": -0.86, "hydrogen_bonds_accepted": 0}, {"atoms": "Si6–O7", "group": "OH", "length_ang": 1.689, "bond_order": 0.65, "charge": -0.85, "hydrogen_bonds_accepted": 1, "angle_from_the_leaving_atom": 87}, {"atoms": "Si6–O8", "group": "OH", "length_ang": 1.658, "bond_order": 0.73, "charge": -0.91, "hydrogen_bonds_accepted": 0, "angle_from_the_leaving_atom": 90}, {"atoms": "Si6–O9", "group": "OH", "length_ang": 1.67, "bond_order": 0.69, "charge": -0.89, "hydrogen_bonds_accepted": 1, "angle_from_the_leaving_atom": 88}, {"atoms": "Si6–F10", "group": "F", "length_ang": 1.694, "bond_order": 0.52, "charge": -0.64, "hydrogen_bonds_accepted": 0, "angle_from_the_leaving_atom": 178}], "other_changing_bonds": [{"atoms": "O5–H27", "length_ang": 1.162, "bond_order": 0.46}, {"atoms": "O14–H27", "length_ang": 1.264, "bond_order": 0.37}]}, {"point": "intermediate 2", "what": "an adduct", "molecules": "GeSiH₇O₇F + Cl⁻ + H₃O⁺ + 2 H₂O", "free_energy_at_25_C_kJ_per_mol": {"ωB97M-V": 9.7, "PBE0-D3(BJ)": 13.8, "r²SCAN-D4": 9.2, "LC-ωPBE-D3(BJ)": 14.7, "ωB97M-V in C-PCM": 11.1}, "energy_without_thermal_terms_by_ωB97M-V_kJ_per_mol": -73.4, "centre": "Si6", "centre's_charge": 1.94, "centre's_neighbours": [{"atoms": "Si6–O5", "group": "OH(Ge), which leaves", "length_ang": 1.9, "bond_order": 0.38, "charge": -0.81, "hydrogen_bonds_accepted": 0}, {"atoms": "Si6–O7", "group": "OH", "length_ang": 1.681, "bond_order": 0.66, "charge": -0.85, "hydrogen_bonds_accepted": 1, "angle_from_the_leaving_atom": 86}, {"atoms": "Si6–O8", "group": "OH", "length_ang": 1.654, "bond_order": 0.73, "charge": -0.91, "hydrogen_bonds_accepted": 0, "angle_from_the_leaving_atom": 90}, {"atoms": "Si6–O9", "group": "OH", "length_ang": 1.667, "bond_order": 0.69, "charge": -0.89, "hydrogen_bonds_accepted": 0, "angle_from_the_leaving_atom": 84}, {"atoms": "Si6–F10", "group": "F", "length_ang": 1.68, "bond_order": 0.53, "charge": -0.64, "hydrogen_bonds_accepted": 0, "angle_from_the_leaving_atom": 177}]}, {"point": "saddle 3", "what": "Between the two ends of its descents, Si6–O5 breaks.", "unstable_mode_per_cm": "141i", "that_mode_mostly_changes": ["O5–Si6"], "free_energy_at_25_C_kJ_per_mol": {"ωB97M-V": 14.1, "PBE0-D3(BJ)": 21.6, "r²SCAN-D4": 16.4, "LC-ωPBE-D3(BJ)": 25.3, "ωB97M-V in C-PCM": 14.3}, "energy_without_thermal_terms_by_ωB97M-V_kJ_per_mol": -70.9, "centre": "Si6", "centre's_charge": 1.98, "centre's_neighbours": [{"atoms": "Si6–O5", "group": "OH(Ge), which leaves", "length_ang": 2.271, "bond_order": 0.2, "charge": -0.82, "hydrogen_bonds_accepted": 0}, {"atoms": "Si6–O7", "group": "OH", "length_ang": 1.655, "bond_order": 0.69, "charge": -0.86, "hydrogen_bonds_accepted": 1, "angle_from_the_leaving_atom": 83}, {"atoms": "Si6–O8", "group": "OH", "length_ang": 1.632, "bond_order": 0.77, "charge": -0.9, "hydrogen_bonds_accepted": 0, "angle_from_the_leaving_atom": 83}, {"atoms": "Si6–O9", "group": "OH", "length_ang": 1.645, "bond_order": 0.71, "charge": -0.88, "hydrogen_bonds_accepted": 0, "angle_from_the_leaving_atom": 77}, {"atoms": "Si6–F10", "group": "F", "length_ang": 1.639, "bond_order": 0.58, "charge": -0.61, "hydrogen_bonds_accepted": 0, "angle_from_the_leaving_atom": 177}]}, {"point": "the products' complex", "molecules": "GeH₄O₄ + SiH₃O₃F + Cl⁻ + H₃O⁺ + 2 H₂O", "free_energy_at_25_C_kJ_per_mol": {"ωB97M-V": -7.2, "PBE0-D3(BJ)": -11.3, "r²SCAN-D4": -11.2, "LC-ωPBE-D3(BJ)": 0.8, "ωB97M-V in C-PCM": -2.2}, "energy_without_thermal_terms_by_ωB97M-V_kJ_per_mol": -88.6, "centre": "Si6", "centre's_charge": 2.01, "centre's_neighbours": [{"atoms": "Si6–O5", "group": "OH(Ge), which leaves", "length_ang": 3.621, "bond_order": 0, "charge": -0.84, "hydrogen_bonds_accepted": 1}, {"atoms": "Si6–O7", "group": "OH", "length_ang": 1.638, "bond_order": 0.73, "charge": -0.89, "hydrogen_bonds_accepted": 1}, {"atoms": "Si6–O8", "group": "OH", "length_ang": 1.616, "bond_order": 0.8, "charge": -0.93, "hydrogen_bonds_accepted": 0}, {"atoms": "Si6–O9", "group": "OH", "length_ang": 1.621, "bond_order": 0.78, "charge": -0.93, "hydrogen_bonds_accepted": 0}, {"atoms": "Si6–F10", "group": "F", "length_ang": 1.605, "bond_order": 0.62, "charge": -0.59, "hydrogen_bonds_accepted": 0}]}], "barrier": {"at_25_C_kJ_per_mol": {"ωB97M-V": 52.2, "PBE0-D3(BJ)": 55.2, "r²SCAN-D4": 48.5, "LC-ωPBE-D3(BJ)": 59.6, "ωB97M-V in C-PCM": 60.5}, "range_over_the_methods_kJ_per_mol": 12.0, "that_range_as_percent_of_ωB97M-V's_barrier": 23, "by_ωB97M-V_it_runs": "from the separate reactants to saddle 1", "its_parts_by_ωB97M-V_kJ_per_mol": {"energy_in_a_vacuum": -115.8, "the_continuum": 80.9, "zero_point_energy": 23.3, "thermal_enthalpy": -5.1, "minus_T_times_entropy": 68.8}, "the_same_rise_by_the_structures'_B3LYP-D4_kJ_per_mol": 50.5}, "rates": [{"celsius": 25, "barrier_by_ωB97M-V_kJ_per_mol": 52.2, "log10_of_the_rate_per_second_with_1_mol_per_L_of_etchant_with_its_parts_together": {"ωB97M-V": 3.7, "PBE0-D3(BJ)": 3.1, "r²SCAN-D4": 4.3, "LC-ωPBE-D3(BJ)": 2.4, "ωB97M-V in C-PCM": 2.2}}, {"celsius": 80, "barrier_by_ωB97M-V_kJ_per_mol": 64.8, "log10_of_the_rate_per_second_with_1_mol_per_L_of_etchant_with_its_parts_together": {"ωB97M-V": 3.3, "PBE0-D3(BJ)": 2.8, "r²SCAN-D4": 3.8, "LC-ωPBE-D3(BJ)": 2.2, "ωB97M-V in C-PCM": 2.1}}], "net_reaction": {"about": "That bond's reaction with the neutral reagent, between separate molecules in the continuum with no explicit water, each at 1 mol/L but for water, which is pure. Against eight measured equilibria, ωB97M-V's net reactions are 28 kJ/mol (109%) too favourable for the four in which HF replaces a borate's OH, and 6 (47%) off on average for the rest. Against the NBS tables (Wagman et al., J. Phys. Chem. Ref. Data 11, Suppl. 2, 1982), ωB97M-V in SMD hydrates a lone HF 14 kJ/mol (43%) too weakly, and a water 4 kJ/mol (16%) too strongly, which by itself makes the side with HF too high.", "smiles": "F + O[Si](O)(O)[O][Ge]([OH])([OH])[OH] >> O[Si](O)(O)F + [OH][Ge]([OH])([OH])[OH]", "free_energy_at_25_C_kJ_per_mol": {"ωB97M-V": -38.8, "PBE0-D3(BJ)": -37.1, "r²SCAN-D4": -41.7, "LC-ωPBE-D3(BJ)": -36.3, "CCSD(T)": -39.4, "ωB97M-V in C-PCM": -31.8}, "energy_without_thermal_terms_by_ωB97M-V_kJ_per_mol": -24.8}, "other_saddles_or_held_points": {"about": "These are the structures' own B3LYP-D4 energies, with no thermal terms, above the reactants' complex. None is on the paths above.", "list": [{"between": ["intermediate 2", "an adduct"], "is_a_saddle": true, "energy_kJ_per_mol": 39.8, "changing_bonds_ang": ["O–H 1.17", "O–H 1.26"]}, {"between": ["the reactants' complex", "an adduct"], "is_a_saddle": true, "energy_kJ_per_mol": 51.2, "changing_bonds_ang": ["Si–F 2.16", "O–H 1.45", "F–H 1.32", "O–H 1.08", "O–H 1.05"]}, {"between": ["an adduct", "an adduct"], "is_a_saddle": true, "energy_kJ_per_mol": 52.5, "changing_bonds_ang": ["O–H 1.15", "O–H 1.28"]}, {"between": ["the products' complex", "an adduct"], "is_a_saddle": true, "energy_kJ_per_mol": 74.6, "changing_bonds_ang": ["O–Si 1.88", "O–H 1.25", "O–H 1.03", "O–H 1.54", "O–H 1.17"]}, {"between": ["the reactants' complex", "an adduct"], "is_a_saddle": true, "energy_kJ_per_mol": 82.8, "changing_bonds_ang": ["O–H 1.45", "Si–F 2.14", "F–H 1.25", "O–H 1.12", "O–H 1.05"]}]}, "starts_in_the_search": 10463, "series": ["Si(OH)₃ bound to a glass's dopant through O, in which what changes is the group that leaves", "Si(OH)₃–OGe(OH)₃ with each etchant"], "structures_ang": {"the separate cluster": ["O -1.145 -2.128 1.413", "Si -1.057 -1.070 0.176", "O -1.790 -1.889 -1.027", "O -1.764 0.378 0.505", "O 0.479 -0.674 -0.190", "Ge 1.446 0.813 -0.302", "O 2.186 0.956 -1.899", "O 0.400 2.188 0.100", "O 2.875 0.705 0.730", "H -0.761 -1.883 2.269", "H -1.854 -1.479 -1.903", "H -2.700 0.430 0.749", "H 1.532 1.091 -2.604", "H -0.502 1.864 0.307", "H 2.654 0.698 1.676"], "the reactants' complex": ["O 3.468 -1.137 -0.650", "Ge 2.005 -0.219 -0.272", "O 2.238 1.539 -0.400", "O 1.428 -0.400 1.392", "O 0.850 -0.781 -1.471", "Si -0.633 -1.418 -1.702", "O -0.802 -2.897 -1.057", "O -0.880 -1.632 -3.298", "O -1.762 -0.433 -1.015", "F -1.650 2.098 -1.592", "Cl -0.365 -2.898 2.029", "O -2.149 -0.521 1.548", "O -0.099 2.882 0.005", "O -0.509 1.321 2.198", "H 4.200 -0.941 -0.040", "H 2.785 1.799 -1.161", "H 0.980 -1.264 1.580", "H -0.333 2.447 0.864", "H -0.741 -0.892 -3.907", "H -1.759 0.534 -1.261", "H -0.667 -3.005 -0.085", "H -0.467 1.636 3.115", "H -1.637 -1.355 1.805", "H -2.090 -0.479 0.530", "H 0.786 2.496 -0.218", "H -0.931 2.474 -0.861", "H -1.571 0.267 1.886", "H 0.305 0.777 2.039"], "saddle 1": ["O 2.476 -0.490 -0.682", "Ge 1.553 0.983 -0.224", "O 2.290 2.493 -0.759", "O 1.542 1.138 1.533", "O -0.086 0.798 -0.858", "Si -0.750 -0.356 -1.825", "O -1.870 0.105 -2.927", "O 0.579 -0.638 -2.809", "O -0.868 -1.884 -1.142", "F -2.480 -0.067 -0.485", "Cl 0.289 -1.395 2.950", "O -2.020 0.332 1.827", "O 1.146 -2.564 0.343", "O -0.797 2.587 2.104", "H 2.252 -0.704 -1.614", "H 2.261 2.603 -1.724", "H 1.220 0.323 1.992", "H 0.859 -2.239 1.266", "H 0.510 -1.347 -3.464", "H -1.662 -1.991 -0.591", "H -2.740 0.299 -2.547", "H 0.123 2.253 2.015", "H -1.598 1.258 1.942", "H -1.334 -0.313 2.150", "H 0.339 -2.400 -0.269", "H 1.834 -1.898 0.027", "H -2.211 0.154 0.774", "H -0.856 2.959 2.998"], "intermediate 1": ["O -0.935 2.549 0.494", "Ge 0.003 1.713 -0.794", "O -0.655 2.123 -2.390", "O 1.706 2.203 -0.619", "O -0.017 0.011 -0.483", "Si -0.939 -1.312 -1.099", "O -2.197 -0.982 0.000", "O 0.313 -2.343 -0.604", "O -0.999 -0.632 -2.637", "F -1.825 -2.688 -1.660", "Cl 0.297 -0.515 3.533", "O 3.353 0.249 0.387", "O -1.957 0.598 1.934", "O 1.902 -1.649 1.261", "H -1.572 3.198 0.150", "H -0.902 1.263 -2.801", "H 1.830 3.134 -0.371", "H -2.096 -0.088 1.153", "H 0.147 -3.290 -0.724", "H -1.504 -1.146 -3.285", "H -2.943 -1.599 -0.012", "H 1.340 -1.282 2.017", "H 3.911 0.619 1.089", "H 2.796 1.000 0.064", "H -1.617 1.434 1.481", "H -1.192 0.238 2.500", "H 1.263 -1.938 0.504", "H 2.489 -0.868 0.911"], "saddle 2": ["O -0.373 2.198 0.505", "Ge 0.365 1.465 -0.954", "O -0.316 2.082 -2.453", "O 2.097 1.746 -1.007", "O -0.024 -0.268 -0.714", "Si -1.332 -1.404 -1.409", "O -2.093 -1.278 0.094", "O -0.187 -2.581 -1.645", "O -1.643 -0.248 -2.574", "F -2.549 -2.432 -1.986", "Cl -0.080 -0.668 3.837", "O 3.380 0.540 1.094", "O -1.868 0.555 1.833", "O 1.279 -1.174 1.121", "H -0.422 3.168 0.512", "H -0.940 1.385 -2.770", "H 2.580 1.368 -0.230", "H -1.982 -0.192 1.126", "H 0.727 -2.327 -1.458", "H -2.358 -0.475 -3.186", "H -2.907 -1.797 0.179", "H 0.827 -1.044 1.998", "H 4.265 0.192 0.895", "H 3.488 1.065 1.905", "H -1.327 1.282 1.378", "H -1.279 0.164 2.570", "H 0.573 -0.710 0.180", "H 2.097 -0.612 1.158"], "intermediate 2": ["O -1.219 2.015 -0.368", "Ge 0.530 1.688 -0.358", "O 1.413 2.606 -1.579", "O 1.226 2.188 1.170", "O 0.801 -0.088 -0.579", "Si -0.071 -1.223 -1.829", "O -0.788 -1.933 -0.485", "O 1.391 -1.804 -2.341", "O -0.679 0.205 -2.437", "F -0.915 -2.196 -2.908", "Cl 1.057 0.067 3.476", "O 2.433 -1.201 1.004", "O -1.242 -1.091 1.905", "O -2.738 0.912 1.600", "H -1.594 1.592 -1.165", "H 1.054 2.470 -2.472", "H 1.119 1.531 1.904", "H -0.426 -0.758 2.391", "H 2.182 -1.389 -1.970", "H -1.268 0.126 -3.202", "H -1.384 -2.672 -0.683", "H -2.220 1.427 0.932", "H 2.160 -0.858 1.889", "H 3.340 -0.882 0.870", "H -0.990 -1.403 0.965", "H -1.886 -0.271 1.807", "H 1.485 -0.526 0.067", "H -2.769 1.466 2.396"], "saddle 3": ["O -1.318 1.932 -0.165", "Ge 0.432 1.753 -0.483", "O 1.017 2.621 -1.907", "O 1.293 2.540 0.832", "O 0.838 0.007 -0.596", "Si -0.135 -1.200 -2.257", "O -0.883 -1.963 -0.994", "O 1.411 -1.604 -2.590", "O -0.652 0.332 -2.564", "F -0.840 -2.005 -3.497", "Cl 0.842 1.441 3.693", "O 1.534 -0.967 1.866", "O -0.941 -1.688 1.594", "O -1.807 0.581 2.226", "H -1.833 1.497 -0.868", "H 0.680 2.201 -2.717", "H 1.105 2.176 1.734", "H 0.042 -1.570 1.802", "H 2.087 -1.201 -2.025", "H -1.220 0.469 -3.339", "H -1.452 -2.711 -1.240", "H -1.746 1.108 1.394", "H 1.476 -0.230 2.527", "H 2.300 -1.510 2.109", "H -0.969 -1.771 0.587", "H -1.368 -0.755 1.848", "H 1.162 -0.389 0.254", "H -1.055 0.911 2.776"], "the products' complex": ["O -0.546 2.289 -0.655", "Ge 1.175 2.103 -0.217", "O 1.977 3.479 -0.991", "O 1.479 2.183 1.520", "O 1.687 0.573 -0.946", "Si -0.846 -1.859 -1.832", "O -0.353 -2.285 -0.329", "O 0.240 -0.935 -2.593", "O -2.351 -1.265 -1.741", "F -1.003 -3.174 -2.739", "Cl 0.839 -0.290 3.316", "O 1.987 -1.540 0.688", "O -1.523 -1.167 1.735", "O -2.486 0.647 0.239", "H -0.846 3.212 -0.594", "H 2.923 3.531 -0.777", "H 1.225 1.372 2.027", "H -0.748 -0.835 2.303", "H 0.770 -0.291 -2.048", "H -2.528 -0.549 -1.085", "H 0.590 -2.133 -0.035", "H -1.794 1.303 -0.041", "H 1.758 -1.246 1.603", "H 2.800 -2.063 0.759", "H -1.113 -1.711 0.987", "H -1.946 -0.358 1.252", "H 1.909 -0.143 -0.291", "H -3.277 1.152 0.484"]}, "run_times": ["search by a learned potential (OrbMol-v2) plus a model of solvation (28 atoms): 572 s on 32 vCPUs (Intel Xeon).", "convergence of saddles, with the descents to their ends, by B3LYP-D4 in C-PCM water, in PySCF, 11 runs (28 atoms): 339 to 4,308 s each on 16 vCPUs (AMD EPYC, Intel Xeon).", "relaxation of the lowest candidates by B3LYP-D4 in C-PCM water, in PySCF, 5 runs (28 atoms): 66 to 817 s each on 16 vCPUs (AMD EPYC, Intel Xeon).", "vibrations by B3LYP-D4 in C-PCM water, in PySCF, 7 runs (28 atoms): 741 to 1,137 s each on 32 vCPUs (AMD EPYC, Intel Xeon).", "def2-TZVPD single points in PySCF, in four functionals in SMD water, and in ωB97M-V also in C-PCM and a vacuum, 10 runs (28 atoms): 784 to 1,140 s each on 8 vCPUs (AMD EPYC, Intel Xeon).", "search by a learned potential (OrbMol-v2) plus a model of solvation, 2 runs (13 to 15 atoms): 124 to 255 s each on 16 vCPUs (AMD EPYC, Intel Xeon).", "relaxation of the lowest candidates by B3LYP-D4 in C-PCM water, in PySCF (15 atoms): 271 s on 8 vCPUs (AMD EPYC).", "vibrations by B3LYP-D4 in C-PCM water, in PySCF (15 atoms): 193 s on 16 vCPUs (AMD EPYC).", "relaxation of the lowest candidates by B3LYP-D4 in C-PCM water, in PySCF, 4 runs (2 to 13 atoms): 12 to 258 s each on 4 vCPUs (AMD EPYC, Intel Xeon).", "vibrations by B3LYP-D4 in C-PCM water, in PySCF, 4 runs (2 to 13 atoms): 7 to 166 s each on 4 vCPUs (AMD EPYC).", "search by a learned potential (OrbMol-v2) plus a model of solvation, 3 runs (2 to 9 atoms): 11 to 198 s each on 4 vCPUs (AMD EPYC, Intel Xeon).", "def2-TZVPD single points in PySCF, in four functionals in SMD water, and in ωB97M-V also in C-PCM and a vacuum, 5 runs (2 to 15 atoms): 11 to 352 s each on 4 vCPUs (AMD EPYC, Intel Xeon)."]}